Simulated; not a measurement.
{"formula": "Li2Y2US6", "space_group": "C2/m", "property": "band gap", "method": {"name": "HSE06, without phonons or spin–orbit coupling", "program": "dft", "known_error": "We have no test on such magnets, and in our tests on four magnetic dioxides of actinides HSE06 missed the measured gap by 0.3 eV on average."}, "notes": ["Whether the gap is direct is judged in the zone of the magnetic cell, which is twice as large as the crystal's primitive cell and folds its bands.", "Spin–orbit coupling, which is left out, splits a partly filled f shell, and may change this gap markedly.", "The remaining notes are on the crystal's structure and ground state.", "A partly filled 5f shell has several states in r²SCAN, and a calculation can end in one that is up to 0.1 eV per atom above the lowest, with another gap and another ranking of the magnetic orders.", "The ground state's moments on uranium are the spins alone, without the orbital moments that spin–orbit coupling brings. The real moments on uranium, and their order, may be quite different, or they may vanish.", "r²SCAN puts the filled 5f levels of uranium too high and the empty ones too low, so the real gap may be much wider than r²SCAN's.", "r²SCAN can choose the wrong magnetic order, or give one to a crystal that really has none."], "caution": "The crystal's structure or ground state is in some doubt; see the notes after the results.", "values": {"band_gap_eV": 2.73, "gap_type": "indirect, but nearly direct", "least_direct_gap_eV": 2.75, "band_gap_with_spin_orbit_eV": null}, "structure": {"cell": {"a": 6.865, "b": 11.923, "c": 6.521, "beta": 110.03}, "sites": [["Li", "4g", 0, 0.1721, 0], ["Y", "4h", 0, 0.3347, 0.5], ["U", "2c", 0, 0, 0.5], ["S", "4i", 0.2445, 0, 0.2576], ["S", "8j", 0.2406, 0.1692, 0.7435]], "relaxed_in": "r²SCAN", "starting_structure": "a calculated one from the Alexandria database"}, "ground_state": {"method": "r²SCAN", "program": "dft", "energy_above_hull_meV_per_atom": 31, "band_gap_eV": 0.92, "band_gap_with_spin_orbit_eV": 0.8, "magnetic_order": "antiferromagnetic", "kind_of_order_is_decided_in_this_method": false}, "notes_on_the_results": {"notes": ["HSE06 with spin–orbit coupling isn't set up here for magnets. The change that the coupling makes in r²SCAN would leave a gap of 2.61 eV, but what it does to this partly filled shell there needn't hold in HSE06.", "The remaining notes are on the crystal's structure and ground state.", "The magnetic order is undecided, since the lowest states are too close to rank with confidence.", "The gap depends on the order: in r²SCAN and on the same k-points, another state, with a net moment of 2.0 μB per formula unit, has a gap that is 0.13 eV narrower.", "In its magnetic order, a distortion strains the crystal by up to 0.2% and shifts atoms by up to 0.01 Å, which is averaged out in the structure that is given."]}, "run_times": {"this_property": ["HSE06 single point with band energies, 2 runs (22 atoms, 18 k-points, bands at 8 k-points, spin-polarised): 14 to 15 min each on 32 vCPUs (Intel Xeon).", "PBEsol+U single point, 2 runs (22 atoms, 8 k-points, spin-polarised): 23 s to 6.2 min each on 4 vCPUs (Intel Xeon).", "PBEsol+U search for the lowest filling of the orbitals (22 atoms, 8 k-points, spin-polarised, light settings): 3.6 min on 4 vCPUs (Intel Xeon).", "Together these used 16 vCPU-hours."]}}